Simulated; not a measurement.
{"formula": "Cu2Au4GaSb", "space_group": "R-3m", "property": "orbital make-up of the electronic states", "method": {"name": "r²SCAN, with Löwdin's projections of the states", "program": "our DFT code", "known_error": "In our tests on 61 crystals, our DFT code and VASP agreed within 0.05 eV on a centre and 1 point on a share nine times in ten, but another choice of orbitals often changes a share by 10 to 60% of itself, and typically moves a centre by 0.1 eV, or by 0.3 for an early metal's d and 0.7 for a metal's p."}, "notes": ["Our DFT code projects the states on free atoms' orbitals, made orthogonal by Löwdin's method, and our own script averages over energy, so counts and shares are approximate.", "A shell's centre is the mean energy of the middle 80% of its filled states, over all its element's atoms, and its marks are the means around their 10% and 90% points. Its count includes its share of the bonds, so a formally empty shell has one too.", "Energies are from the Fermi level, and states are counted down to −12 eV, or −17 for Ga 4s, Ga 4p, Sb 5s and Sb 5p. A shell may have gaps between its marks, so its centre is a mean and needn't be a level. Weight in a distant band can pull a mark far out, and the centre too.", "Densities of states are of both spins, and are converged to about 5%, except beside narrow peaks and in dips. Those at the Fermi level are averaged over about 0.1 eV, so beside a steep edge they take in its tail.", "The rest of the states lies in shells that aren't named, such as most elements' outer s, or in no orbital, as between the atoms. Most metals' empty p shells aren't projected on, so their neighbours' counts and shares take in part of that weight.", "These states are calculated without spin–orbit coupling, which would split Au 5d and Sb 5p."], "values": {"filled_shells": {"Cu 3d": {"electrons_per_atom": 9.8, "centre_eV": -2.64, "lower_mark_eV": -4.4, "upper_mark_eV": -2.0}, "Au 5d": {"electrons_per_atom": 9.7, "centre_eV": -5.09, "lower_mark_eV": -6.5, "upper_mark_eV": -3.0}, "Ga 4s": {"electrons_per_atom": 1.4, "centre_eV": -7.12, "lower_mark_eV": -10.0, "upper_mark_eV": -0.9}, "Ga 4p": {"electrons_per_atom": 2.6, "centre_eV": -4.62, "lower_mark_eV": -7.7, "upper_mark_eV": -0.8}, "Sb 5s": {"electrons_per_atom": 1.9, "centre_eV": -9.4, "lower_mark_eV": -11.3, "upper_mark_eV": -2.4}, "Sb 5p": {"electrons_per_atom": 3.6, "centre_eV": -3.92, "lower_mark_eV": -7.0, "upper_mark_eV": -0.7}}, "states_at_the_fermi_level_per_eV_per_atom": 0.3, "mean_states_per_eV_per_atom_in_ranges_from_the_fermi_level": {"−1.5 to 0 eV": 0.33, "−0.3 to 0 eV": 0.27, "0 to 0.3 eV": 0.31, "0 to 1.5 eV": 0.31}, "shares_at_the_fermi_level_percent": {"Sb 5p": 21, "Au 5d": 15, "Ga 4p": 12, "Cu 3d": 9, "Ga 4s": 5, "Sb 5s": 1, "the rest": 37}, "states_at_the_fermi_level_per_eV_per_atom_of_its_element": {"Cu 3d": 0.11, "Au 5d": 0.087, "Ga 4s": 0.13, "Ga 4p": 0.3, "Sb 5s": 0.027, "Sb 5p": 0.49}}, "structure": {"cell": {"a": 4.388, "c": 24.792}, "sites": [["Cu", "6c", 0, 0, 0.2596], ["Au", "6c", 0, 0, 0.1095], ["Au", "6c", 0, 0, 0.3709], ["Ga", "3a", 0, 0, 0], ["Sb", "3b", 0, 0, 0.5]], "relaxed_in": "r²SCAN", "starting_structure": "a calculated one from the Alexandria database"}, "ground_state": {"method": "r²SCAN", "program": "our DFT code", "energy_above_hull_meV_per_atom": 125, "magnetic_order": "none"}, "notes_on_the_results": {"notes": ["Within 1.5 eV of the Fermi level the density of states, per eV and atom and averaged over about 0.1 eV, is highest (0.41) at the lower end of that range. Within 1.5 eV of the Fermi level it is lowest (0.26) at −0.20 eV."]}, "run_times": {"this_property": ["Our DFT code, r²SCAN single point with density of states (8 atoms, 10×10×10 k-mesh, 18×18×18 k-mesh for the density of states): 43 s on 16 vCPUs (Intel Xeon)."]}}